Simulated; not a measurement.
{"formula": "KAg2(SeO3)2", "space_group": "P-1", "property": "electric field gradients and quadrupole couplings", "method": {"name": "r²SCAN", "program": "dft", "known_error": "In our tests on 74 crystals, none a known magnet or with a U, 83 quadrupole couplings lay typically 10% from the measured ones, but small ones can be far off, and in four salts with nearly degenerate d orbitals Fe's Mössbauer splittings were mostly 1.6 to 3 times too large."}, "notes": ["The gradients are for atoms at rest. Vzz is the tensor's principal value of largest size. A coupling is the size of eQVzz/h, for the isotope's tabulated quadrupole moment Q (Stone, IAEA, INDC(NDS)-0833, 2021). A site's number counts its element's sites in the structure's order.", "The gradients are those of the magnetic state, whose order, uneven filling of the orbitals or slight distortion can give a site a gradient or an asymmetry that the structure's symmetry forbids. Where it makes a site's atoms differ, the largest is given. An NQR line leaves out the hyperfine field of that order, which would split it.", "The remaining notes are on the crystal's structure and ground state.", "r²SCAN can choose the wrong magnetic order, or give one to a crystal that really has none."], "caution": "Some of these results are doubtful; see the notes after them.", "structure": {"cell": {"a": 5.215, "b": 6.126, "c": 6.568, "alpha": 69.05, "beta": 69.41, "gamma": 67.46}, "sites": [["K", "1a", 0, 0, 0], ["Ag", "2i", 0.4604, 0.3, 0.7654], ["Se", "2i", 0.2337, 0.2668, 0.3608], ["O", "2i", 0.0776, 0.5525, 0.2307], ["O", "2i", 0.3957, 0.1274, 0.1397], ["O", "2i", 0.4716, 0.699, 0.6039]], "relaxed_in": "r²SCAN", "starting_structure": "a calculated one from the Alexandria database"}, "values": {"sites": {"K": {"Vzz_1e21_V_per_m2": -3.09, "asymmetry": 0.93, "Vzz_axis": "at 17° to its shortest bond (to O)", "isotope": "39K", "quadrupole_coupling_size_MHz": 4.51, "highest_NQR_line_MHz": 2.56}, "Ag": {"Vzz_1e21_V_per_m2": -3.86, "asymmetry": 0.64}, "Se": {"Vzz_1e21_V_per_m2": -34.7, "asymmetry": 0.13}, "O1": {"Vzz_1e21_V_per_m2": 14.0, "asymmetry": 0.14, "isotope": "17O", "quadrupole_coupling_size_MHz": 8.68, "highest_NQR_line_MHz": 2.59}, "O2": {"Vzz_1e21_V_per_m2": -11.2, "asymmetry": 0.95, "isotope": "17O", "quadrupole_coupling_size_MHz": 6.96, "highest_NQR_line_MHz": 1.86}, "O3": {"Vzz_1e21_V_per_m2": 12.4, "asymmetry": 0.39, "isotope": "17O", "quadrupole_coupling_size_MHz": 7.66, "highest_NQR_line_MHz": 2.24}}}, "ground_state": {"method": "r²SCAN", "program": "dft", "energy_above_hull_meV_per_atom": 64, "magnetic_order": "antiferromagnetic"}, "notes_on_the_results": {"notes": ["Where the asymmetry is near 1, Vzz's sign and axis say little.", "The remaining notes are on the crystal's structure and ground state.", "In r²SCAN, a gap as narrow as this crystal's is often half the real one, or less."]}, "run_times": {"this_property": ["r²SCAN single point with electric field gradients (22 atoms, 126 k-points, spin-polarised): 39 s on 16 vCPUs (Intel Xeon)."]}}